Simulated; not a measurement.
{"formula": "Cs2Tl4O7", "space_group": "P-31m", "property": "Bader charges", "method": {"name": "r²SCAN, with Bader's analysis of the density", "program": "our DFT code", "known_error": "In our tests on over 100 crystals, our DFT code's and VASP's mean charges of an element differed by 0.01 e in the median, and by about 0.3 e at most, in perchlorates, where our DFT code's match a calculation with all the electrons."}, "notes": ["Sites are numbered by element in the order of the structure's list, and are given only where an element's atoms differ by 0.05 e or more.", "A Bader charge is not an oxidation state: in a salt it's usually smaller, and in an alloy it also counts how the atoms share the space.", "Our own script averages the atoms' charges, and gives any maximum of the density on a bond between two like atoms of a non-metal or metalloid to those atoms.", "The values leave out spin–orbit coupling."], "caution": "The crystal's structure or ground state is in some doubt; see the notes after the results.", "values": {"mean_charges_e": {"Cs": 0.84, "Tl": 1.52, "O": -1.11}, "charges_of_unlike_sites_e": {"Tl1": 1.59, "Tl2": 1.44, "O1": -1.22, "O2": -1.09}, "mean_basin_volumes_Å3": {"Cs": 30.1, "Tl": 17.5, "O": 14.8}}, "structure": {"cell": {"a": 5.943, "c": 7.633}, "sites": [["Cs", "2c", "1/3", "2/3", 0], ["Tl", "2d", "1/3", "2/3", 0.5], ["Tl", "2e", 0, 0, 0.2809], ["O", "1a", 0, 0, 0], ["O", "6k", 0.3586, 0, 0.3344]], "relaxed_in": "r²SCAN", "starting_structure": "a calculated one, made by putting other elements into a structure from the Materials Project or the Crystallography Open Database and relaxing it with the learned potential PET-OMat"}, "ground_state": {"method": "r²SCAN", "program": "our DFT code", "energy_above_hull_meV_per_atom": 14, "magnetic_order": "none"}, "notes_on_the_results": {"notes": ["The remaining notes are on the crystal's structure and ground state.", "In r²SCAN, a gap as narrow as this crystal's is often half the real one, or less."]}, "run_times": {"this_property": ["Our DFT code, r²SCAN single point with Bader charges (13 atoms, 245 k-points): 20 s on 4 vCPUs (Intel Xeon)."]}}